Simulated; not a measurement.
{"formula": "Tl8HfMo6O24", "space_group": "C2/m", "property": "spin–orbit splittings at the band edges", "method": {"name": "r²SCAN with spin–orbit coupling", "program": "dft", "known_error": "In our tests on 11 semiconductors with no atom heavier than tellurium, r²SCAN's split-off energies were typically 5% under the measured ones (in Carrier and Wei, arXiv:cond-mat/0403409), while its gaps are usually too narrow, and its spin splittings have had only one test against measurement (Sakano et al., arXiv:1205.3005)."}, "notes": ["The bands, and so the gap, were made self-consistent with spin–orbit coupling, with no atom moved.", "The crystal has an inversion, which with time reversal keeps every level twofold, so no band's spins are split.", "Coordinates of k are in the reciprocal axes of the conventional cell.", "The remaining notes are on the crystal's structure and ground state.", "In a wide-gap oxide of Ti, V, Nb, Ta, Mo or W, the gap in r²SCAN is typically 0 to 15% below the measured edge of absorption, by our tests.", "With spin–orbit coupling a gap in r²SCAN is usually too narrow, so it needn't be nearer the real one than the gap without."], "caution": "The crystal's structure or ground state is in some doubt; see the notes after the results.", "structure": {"cell": {"a": 9.955, "b": 18.965, "c": 7.873, "beta": 108.49}, "sites": [["Tl", "4g", 0, 0.3351, 0], ["Tl", "4i", 0.2203, 0, 0.1485], ["Tl", "8j", 0.1898, 0.3238, 0.6071], ["Hf", "2c", 0, 0, 0.5], ["Mo", "4i", 0.3895, 0, 0.7152], ["Mo", "8j", 0.1021, 0.157, 0.795], ["O", "4i", 0.2176, 0, 0.5373], ["O", "4i", 0.3501, 0, 0.9164], ["O", "8j", 0.0096, 0.4256, 0.2979], ["O", "8j", 0.0139, 0.229, 0.2644], ["O", "8j", 0.0141, 0.0757, 0.6939], ["O", "8j", 0.1747, 0.1475, 0.0284], ["O", "8j", 0.2399, 0.1751, 0.7086]], "relaxed_in": "r²SCAN", "starting_structure": "a calculated one from the Materials Project"}, "values": {"r²SCAN_gap_without_the_coupling_eV": 3.68, "r²SCAN_gap_with_the_coupling_eV": 3.56, "valence_top_at": "zone-boundary point k = (0, 1, 0.5)", "conduction_bottom_at": "zone-boundary point k = (0, 1, 0.5)", "valence_spin_splitting_meV": 0, "valence_spin_splitting_coefficient_α_eV_Å": 0, "conduction_spin_splitting_meV": 0, "conduction_spin_splitting_coefficient_α_eV_Å": 0}, "ground_state": {"method": "r²SCAN", "program": "dft", "energy_above_hull_meV_per_atom": 0, "magnetic_order": "none"}, "notes_on_the_results": {"notes": ["Without the coupling, the valence edge at the zone-boundary point k = (0, 1, 0.5) has three levels within 251 meV. With it, the second pair of levels there lies 140 meV lower than the first, and the third 249 meV lower. The closest fit to one threefold level has a split-off energy of under 1 meV. That doesn't count as a value, since unrelated levels can fit so small an energy by chance.", "Without the coupling, the conduction edge isn't a threefold level that lies clear of the other bands, so it gets no split-off energy.", "The remaining notes are on the crystal's structure and ground state.", "The ground state's band edges weren't searched for again with spin–orbit coupling, so its gap with that may be too wide."]}, "run_times": {"this_property": ["r²SCAN+SOC single point with band energies (39 atoms, 20 k-points, with a search for the band edges over many further k-points): 44 s on 16 vCPUs (AMD EPYC)."]}}